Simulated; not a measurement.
{"material": "amorphous SiO₂/largely crystalline HfO₂ with an oxide layer of 50% Po and 50% Ta", "family": "dipole layers between amorphous silica and largely crystalline hafnia", "design": {"dopant": "Po", "codopant": "Ta", "share": 50}, "added_cations_1e14_per_cm2": {"Po": 3.63, "Ta": 3.63}, "method": "Learned potentials made this structure. NEP89 quenched the two films, and PET-MAD relaxed them, and then, with every mass set to 25 u, melted the middle of the stack at 5000 K, held it at 3200 K for 4.5 ps, cooled it to 1400 K in 9 ps and then to 100 K, and relaxed it. r²SCAN at 500 eV (PAW, Γ point, dipole correction) then relaxed it for up to 12 steps, towards 0.12 eV/Å. Atoms tagged 0 stayed where the potentials put them, and those tagged 2 moved as one body. The undoped stacks' and crystalline oxides' values were calculated beforehand in the DFT code, with the same PAW files. A threshold shift is the vacuum step of a blank, which is the same stack with a layer of HfO₂, less this stack's.", "check_against_measurements": "This method missed its check: for six elements, differences between mean shifts were 0.32 V off, where 0.25 was allowed and predicting no change gives 0.44. That supports a large change's direction, and not its size. The other quantities are unchecked. No measured shift was compared for Po.", "limits": "There is no silicon channel, gate metal or fixed charge, and the layer was put at the interface by hand. The potentials have no explicit long-range electrostatics. PET-MAD's energies favour large dipoles more than r²SCAN's do, so it probably exaggerates differences between layers. The slab's free faces can set its gap. The melt's height is fixed by an assumed volume for each oxide, which the added thickness mostly repeats.", "note": "This is one small glass. Its step scatters from glass to glass by 0.6 to 1.2 V, depending on the layer, so only the mean of many is a prediction. A state's shares are as the DFT code divides it among the atoms, and another division would give other shares.", "zero_of_the_shifts": "The blank only adds HfO₂ to HfO₂, which should shift nothing, yet its vacuum step lies 0.26 ± 0.05 V from that of the stack with no layer, for an unknown cause. So the zero of these shifts is unsure by about that much, and those from the blank were mostly more negative than the measured ones.", "threshold_shift_of_all_cells_V": {"mean": -0.796, "standard_error": 0.076, "cells": 125, "mean_from_the_stack_with_no_layer": -0.512}, "r2SCAN": {"vacuum_step_hafnia_less_silica_eV": -0.814, "slab_gap_eV": 2.572, "highest_filled_state_shares": {"O": 0.95, "Si": 0.0, "Hf": 0.05, "Ta": 0.0, "Po": 0.0}, "lowest_empty_state_shares": {"O": 0.43, "Si": 0.02, "Hf": 0.02, "Ta": 0.04, "Po": 0.49}, "threshold_shift_V": -0.192, "largest_force_left_eV_per_angstrom": 0.704, "dopants": {"Po": {"effective_coordination_number": 3.7, "oxygen_bond_angstrom": 2.086, "share_of_its_oxygens_on_Si": 0.27, "share_of_its_oxygens_on_Hf": 0.53}, "Ta": {"effective_coordination_number": 4.78, "oxygen_bond_angstrom": 1.924, "share_of_its_oxygens_on_Si": 0.15, "share_of_its_oxygens_on_Hf": 0.7}}, "Si_O_Si_bridges": 45, "oxygens_on_one_Si": 6, "O_O_bonds": 0}, "structure_from_the_learned_potentials": {"cell_angstrom": [10.5, 10.5, 30.0], "elements": "O Si O Si O O O O O O Si O Si O O O O Si O Si O O O Si O O Si O O O O Si Si Si O O Si O Si O O O O O O O Si Si Si O Si O Si Si O Si O O O O Si O Si Si O O O O O O Si O O Hf O O Hf Hf Hf Hf O Hf O O Hf O Hf Hf Hf Hf O Hf O O O Hf O O Hf Hf O O O O O O O O O O O Hf Hf O O O O O Hf O Hf Hf O Hf Hf O O O Hf O O O O O O O Hf O O O O O O O O O Ta O O Ta O Po O O O Po O O O O Ta O Ta O Po Po O O O O", "tags": "01110011101001001010010001100110000011100011000111010000011110111111101121121222211212222111122112211222212212121121222121121112222112111112121111111111111111111111111111", "positions_angstrom": [[3.092, 1.121, 7.787], [0.707, 10.367, 12.948], [5.334, 5.784, 10.019], [6.983, 8.903, 11.355], [2.183, 6.984, 5.996], [3.866, 6.94, 8.037], [1.59, 2.311, 9.657], [1.662, 6.191, 12.779], [5.449, 2.213, 12.623], [9.058, 6.115, 8.705], [2.974, 10.438, 11.204], [5.565, 9.463, 7.629], [1.804, 0.98, 8.753], [0.55, 4.699, 9.776], [3.583, 2.873, 5.973], [0.832, 9.074, 6.635], [9.01, 1.654, 10.532], [8.568, 6.41, 7.195], [2.105, 10.279, 9.817], [7.041, 9.083, 8.191], [3.903, 4.361, 8.27], [0.532, 8.809, 17.059], [1.005, 6.893, 8.308], [4.42, 4.039, 6.756], [9.868, 6.897, 6.306], [6.105, 7.615, 11.846], [5.654, 1.258, 11.34], [9.535, 0.22, 5.627], [8.294, 2.97, 8.256], [0.197, 3.121, 11.85], [3.621, 9.122, 11.899], [8.001, 0.454, 6.159], [0.483, 0.132, 6.361], [3.167, 1.306, 6.182], [6.786, 10.088, 5.421], [8.024, 4.979, 6.572], [2.753, 5.58, 11.789], [6.412, 4.94, 12.3], [7.91, 4.35, 12.11], [7.524, 7.674, 7.437], [7.779, 2.079, 5.981], [0.487, 0.898, 7.808], [7.063, 8.877, 9.753], [10.248, 6.976, 10.808], [7.997, 10.326, 7.689], [5.934, 3.531, 6.963], [3.774, 6.914, 6.392], [7.94, 2.661, 9.801], [1.23, 3.508, 10.643], [0.446, 9.203, 11.861], [7.532, 3.424, 6.905], [4.178, 5.982, 12.443], [3.947, 5.738, 9.143], [5.308, 9.598, 6.032], [4.627, 8.132, 5.681], [0.841, 7.464, 6.784], [4.285, 0.281, 5.615], [6.486, 2.013, 10.142], [6.405, 10.355, 11.786], [9.925, 0.875, 12.994], [9.474, 2.074, 12.038], [4.343, 5.45, 5.928], [0.013, 6.186, 9.416], [5.546, 6.118, 11.594], [10.063, 7.468, 13.595], [3.938, 7.198, 15.633], [2.537, 3.992, 11.484], [2.809, 6.132, 10.241], [8.259, 2.883, 12.776], [1.712, 0.873, 5.55], [9.913, 7.98, 12.02], [8.102, 4.122, 10.523], [3.77, 3.122, 22.572], [6.514, 8.024, 19.396], [5.329, 6.081, 19.328], [8.97, 8.369, 24.526], [1.34, 8.392, 18.83], [10.267, 3.117, 24.155], [2.356, 8.37, 23.054], [5.019, 3.118, 24.156], [6.491, 10.118, 22.764], [7.03, 9.325, 16.483], [2.506, 9.949, 18.839], [9.019, 6.617, 22.569], [8.838, 10.158, 20.17], [8.97, 1.371, 24.526], [10.267, 6.617, 24.154], [10.268, 10.117, 24.155], [7.604, 1.368, 23.051], [10.376, 5.041, 17.447], [2.428, 8.244, 20.872], [2.146, 3.07, 20.033], [6.137, 3.558, 14.962], [9.019, 10.117, 22.569], [3.721, 8.371, 24.53], [6.985, 4.815, 18.946], [4.174, 0.503, 14.217], [3.721, 4.874, 24.53], [2.355, 4.871, 23.055], [3.695, 6.657, 20.479], [7.656, 9.492, 18.621], [0.911, 4.868, 24.577], [3.721, 1.371, 24.529], [8.97, 4.87, 24.527], [1.242, 6.62, 22.766], [0.231, 6.547, 18.723], [9.021, 3.118, 22.568], [6.164, 8.367, 24.574], [0.386, 2.264, 20.288], [6.492, 3.117, 22.766], [10.23, 4.949, 20.811], [5.018, 10.117, 24.156], [2.472, 3.109, 16.662], [4.945, 8.374, 20.561], [6.163, 1.368, 24.577], [8.0, 6.62, 19.022], [1.241, 3.118, 22.767], [1.242, 10.12, 22.766], [7.605, 4.868, 23.051], [8.094, 1.409, 20.854], [2.354, 1.369, 23.055], [9.468, 6.725, 20.426], [10.316, 8.656, 20.178], [7.604, 8.368, 23.051], [3.631, 10.098, 20.419], [2.698, 4.904, 20.83], [4.248, 1.987, 16.327], [3.77, 10.119, 22.571], [5.018, 6.617, 24.155], [6.491, 6.618, 22.764], [3.77, 6.621, 22.57], [7.56, 4.683, 20.844], [7.852, 8.386, 20.945], [0.912, 8.368, 24.578], [8.882, 3.995, 18.495], [1.281, 3.874, 18.288], [9.248, 3.232, 20.503], [3.015, 7.103, 18.526], [0.842, 4.123, 15.865], [0.912, 1.367, 24.579], [6.026, 9.026, 14.738], [6.163, 4.867, 24.577], [5.17, 0.362, 19.399], [2.745, 1.335, 20.975], [3.379, 2.421, 18.546], [8.826, 4.801, 15.792], [4.696, 2.362, 14.414], [8.356, 7.848, 15.86], [6.409, 0.706, 16.877], [4.354, 6.458, 17.218], [8.441, 8.643, 11.956], [0.174, 5.367, 14.099], [0.324, 6.608, 15.815], [3.153, 3.289, 14.492], [5.705, 8.144, 17.513], [9.698, 1.442, 16.834], [4.184, 0.929, 10.764], [9.756, 0.575, 18.618], [6.236, 5.552, 16.998], [0.804, 9.684, 14.411], [5.187, 1.622, 18.021], [9.008, 10.2, 15.914], [10.137, 8.483, 15.489], [3.594, 4.8, 16.997], [7.044, 5.407, 15.106], [4.119, 9.0, 14.047], [6.188, 3.021, 18.632], [2.001, 0.638, 12.349], [1.157, 1.442, 16.538], [8.739, 5.45, 12.92]]}, "structure_after_r2SCAN": {"cell_angstrom": [10.5, 10.5, 30.0], "elements": "O Si O Si O O O O O O Si O Si O O O O Si O Si O O O Si O O Si O O O O Si Si Si O O Si O Si O O O O O O O Si Si Si O Si O Si Si O Si O O O O Si O Si Si O O O O O O Si O O Hf O O Hf Hf Hf Hf O Hf O O Hf O Hf Hf Hf Hf O Hf O O O Hf O O Hf Hf O O O O O O O O O O O Hf Hf O O O O O Hf O Hf Hf O Hf Hf O O O Hf O O O O O O O Hf O O O O O O O O O Ta O O Ta O Po O O O Po O O O O Ta O Ta O Po Po O O O O", "tags": "01110011101001001010010001100110000011100011000111010000011110111111101121121222211212222111122112211222212212121121222121121112222112111112121111111111111111111111111111", "positions_angstrom": [[3.092, 1.121, 7.787], [0.846, 10.337, 12.857], [5.357, 5.816, 9.973], [7.047, 8.883, 11.345], [2.183, 6.984, 5.996], [3.866, 6.94, 8.037], [1.599, 2.287, 9.678], [1.749, 6.127, 12.83], [5.59, 2.244, 12.512], [9.058, 6.115, 8.705], [3.085, 10.394, 11.134], [5.565, 9.463, 7.629], [1.804, 0.98, 8.753], [0.575, 4.672, 9.741], [3.583, 2.873, 5.973], [0.832, 9.074, 6.635], [9.136, 1.623, 10.485], [8.568, 6.41, 7.195], [2.161, 10.258, 9.778], [7.041, 9.083, 8.191], [3.903, 4.361, 8.27], [0.885, 8.706, 16.873], [1.005, 6.893, 8.308], [4.42, 4.039, 6.756], [9.868, 6.897, 6.306], [6.22, 7.571, 11.855], [5.742, 1.216, 11.285], [9.535, 0.22, 5.627], [8.294, 2.97, 8.256], [0.244, 3.14, 11.865], [3.734, 9.099, 11.866], [8.001, 0.454, 6.159], [0.483, 0.132, 6.361], [3.167, 1.306, 6.182], [6.786, 10.088, 5.421], [8.024, 4.979, 6.572], [2.813, 5.572, 11.791], [6.426, 4.893, 12.202], [7.897, 4.241, 12.129], [7.524, 7.674, 7.437], [7.779, 2.079, 5.981], [0.487, 0.898, 7.808], [7.048, 8.868, 9.747], [10.281, 6.904, 10.822], [7.997, 10.326, 7.689], [5.934, 3.531, 6.963], [3.774, 6.914, 6.392], [8.024, 2.609, 9.79], [1.266, 3.51, 10.637], [0.553, 9.171, 11.777], [7.532, 3.424, 6.905], [4.24, 5.99, 12.409], [3.947, 5.738, 9.143], [5.308, 9.598, 6.032], [4.627, 8.132, 5.681], [0.841, 7.464, 6.784], [4.285, 0.281, 5.615], [6.593, 1.909, 10.078], [6.456, 10.321, 11.808], [10.061, 0.829, 12.93], [9.562, 2.03, 12.007], [4.343, 5.45, 5.928], [0.022, 6.16, 9.402], [5.597, 6.108, 11.549], [10.095, 7.46, 13.527], [4.184, 7.325, 15.507], [2.585, 3.988, 11.456], [2.821, 6.132, 10.245], [8.303, 2.764, 12.737], [1.712, 0.873, 5.55], [9.99, 7.983, 11.976], [8.168, 4.051, 10.546], [3.996, 3.127, 22.433], [6.737, 8.106, 19.254], [5.541, 6.14, 19.198], [9.197, 8.373, 24.387], [1.464, 8.494, 18.78], [10.494, 3.122, 24.016], [2.582, 8.375, 22.915], [5.246, 3.123, 24.017], [6.717, 10.123, 22.625], [7.28, 9.42, 16.381], [2.769, 9.941, 18.692], [9.246, 6.622, 22.43], [9.142, 10.034, 20.174], [9.196, 1.375, 24.387], [10.493, 6.622, 24.015], [10.495, 10.122, 24.016], [7.831, 1.372, 22.912], [10.589, 5.082, 17.322], [2.648, 8.288, 20.746], [2.31, 3.112, 19.892], [6.357, 3.772, 14.756], [9.246, 10.121, 22.43], [3.948, 8.375, 24.391], [7.198, 4.917, 18.764], [4.415, 0.622, 14.196], [3.947, 4.879, 24.391], [2.581, 4.876, 22.916], [3.894, 6.7, 20.333], [7.936, 9.58, 18.53], [1.138, 4.873, 24.438], [3.947, 1.376, 24.39], [9.197, 4.874, 24.388], [1.468, 6.624, 22.626], [0.414, 6.573, 18.585], [9.247, 3.123, 22.429], [6.39, 8.372, 24.435], [0.506, 2.252, 19.766], [6.719, 3.122, 22.627], [10.566, 4.871, 20.696], [5.245, 10.122, 24.016], [2.723, 3.204, 16.527], [5.149, 8.423, 20.397], [6.389, 1.372, 24.438], [8.201, 6.693, 18.853], [1.468, 3.123, 22.628], [1.468, 10.125, 22.627], [7.832, 4.872, 22.912], [8.431, 1.368, 20.651], [2.58, 1.374, 22.916], [9.662, 6.591, 20.323], [10.538, 8.446, 20.316], [7.831, 8.373, 22.912], [3.841, 10.135, 20.278], [2.933, 4.926, 20.685], [4.55, 2.183, 16.229], [3.996, 10.124, 22.432], [5.244, 6.622, 24.016], [6.717, 6.622, 22.625], [3.997, 6.626, 22.431], [7.874, 4.804, 20.688], [8.028, 8.385, 20.831], [1.139, 8.373, 24.439], [9.107, 4.078, 18.376], [1.544, 3.965, 18.102], [9.436, 3.248, 20.361], [3.205, 7.172, 18.4], [1.021, 4.072, 15.682], [1.139, 1.372, 24.44], [6.264, 9.08, 14.627], [6.389, 4.872, 24.438], [5.389, 0.453, 19.319], [2.86, 1.358, 20.82], [3.628, 2.533, 18.452], [8.988, 4.905, 15.72], [4.93, 2.525, 14.319], [8.569, 7.869, 15.817], [6.603, 0.763, 16.783], [4.55, 6.565, 17.104], [8.538, 8.68, 11.867], [0.265, 5.27, 14.064], [0.553, 6.554, 15.66], [3.361, 3.404, 14.365], [5.94, 8.244, 17.377], [10.247, 1.182, 17.176], [4.285, 0.891, 10.691], [10.564, -0.164, 18.666], [6.421, 5.62, 16.872], [1.013, 9.641, 14.301], [5.43, 1.715, 17.953], [9.337, 10.238, 15.908], [10.364, 8.467, 15.392], [3.79, 4.92, 16.821], [7.268, 5.604, 15.002], [4.338, 9.13, 14.022], [6.494, 3.057, 18.579], [2.134, 0.619, 12.282], [1.571, 1.393, 16.511], [8.687, 5.314, 13.022]]}, "run_times": ["melt and quench of 2 cells with the learned potential PET-MAD, 64 runs (170 atoms): 2,126 to 9,686 s each on 4 vCPUs (AMD EPYC, Intel Xeon).", "r²SCAN relaxation, 126 runs (170 atoms): 477 to 2,727 s each on 16 vCPUs (AMD EPYC, Intel Xeon).", "HSE06 single point, 4 runs (170 atoms): 732 to 1,342 s each on 16 vCPUs (AMD EPYC, Intel Xeon)."]}